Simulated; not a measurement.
{"material": "amorphous SiO₂/largely crystalline HfO₂ with an oxide layer of 75% P and 25% Zr", "family": "dipole layers between amorphous silica and largely crystalline hafnia", "design": {"dopant": "Zr", "codopant": "P", "share": 75}, "added_cations_1e14_per_cm2": {"P": 5.44, "Zr": 1.81}, "method": "Learned potentials made this structure. NEP89 quenched the two films, and PET-MAD relaxed them, and then, with every mass set to 25 u, melted the middle of the stack at 5000 K, held it at 3200 K for 4.5 ps, cooled it to 1400 K in 9 ps and then to 100 K, and relaxed it. r²SCAN at 500 eV (PAW, Γ point, dipole correction) then relaxed it for up to 12 steps, towards 0.12 eV/Å. Atoms tagged 0 stayed where the potentials put them, and those tagged 2 moved as one body. The undoped stacks' and crystalline oxides' values were calculated beforehand in the DFT code, with the same PAW files. A threshold shift is the vacuum step of a blank, which is the same stack with a layer of HfO₂, less this stack's. In trials with P alone, no chain of bonds joined the silica to the hafnia in 3 of 16 cells. The shift of such a cell is that of two separate faces with the oxide between them, and not of a bonded gate stack.", "check_against_measurements": "This method missed its check: for six elements, differences between mean shifts were 0.32 V off, where 0.25 was allowed and predicting no change gives 0.44. That supports a large change's direction, and not its size. The other quantities are unchecked. No measured shift was compared for P. No measured shift was compared for Zr.", "limits": "There is no silicon channel, gate metal or fixed charge, and the layer was put at the interface by hand. The potentials have no explicit long-range electrostatics. PET-MAD's energies favour large dipoles more than r²SCAN's do, so it probably exaggerates differences between layers. The slab's free faces can set its gap. The melt's height is fixed by an assumed volume for each oxide, which the added thickness mostly repeats.", "note": "This is one small glass. Its step scatters from glass to glass by 0.6 to 1.2 V, depending on the layer, so only the mean of many is a prediction. A state's shares are as the DFT code divides it among the atoms, and another division would give other shares.", "zero_of_the_shifts": "The blank only adds HfO₂ to HfO₂, which should shift nothing, yet its vacuum step lies 0.26 ± 0.05 V from that of the stack with no layer, for an unknown cause. So the zero of these shifts is unsure by about that much, and those from the blank were mostly more negative than the measured ones.", "threshold_shift_of_all_cells_V": {"mean": -0.471, "standard_error": 0.108, "cells": 128, "mean_from_the_stack_with_no_layer": -0.206}, "r2SCAN": {"vacuum_step_hafnia_less_silica_eV": -2.286, "slab_gap_eV": 3.514, "highest_filled_state_shares": {"O": 0.93, "Si": 0.0, "Hf": 0.0, "P": 0.06, "Zr": 0.0}, "lowest_empty_state_shares": {"O": 0.39, "Si": 0.0, "Hf": 0.61, "P": 0.0, "Zr": 0.0}, "threshold_shift_V": 0.921, "largest_force_left_eV_per_angstrom": 0.062, "dopants": {"P": {"effective_coordination_number": 3.84, "oxygen_bond_angstrom": 1.537, "share_of_its_oxygens_on_Si": 0.09, "share_of_its_oxygens_on_Hf": 0.55}, "Zr": {"effective_coordination_number": 4.72, "oxygen_bond_angstrom": 2.062, "share_of_its_oxygens_on_Si": 0.2, "share_of_its_oxygens_on_Hf": 0.3}}, "Si_O_Si_bridges": 46, "oxygens_on_one_Si": 4, "O_O_bonds": 0}, "structure_from_the_learned_potentials": {"cell_angstrom": [10.5, 10.5, 30.0], "elements": "O O O O O Si Si O Si Si Si Si O O O O O O Si O O O Si O Si Si O Si Si O O O O O O Si O O O O Si O O O O Si Si Si O O O Si Si Si O O O O O O O Si O O O Si O O Si Si O O Hf O O O Hf Hf O O O O Hf O O Hf O O Hf O Hf O O O Hf O O O O O Hf Hf O O O O O O O Hf O O O O O O O Hf Hf Hf Hf O O O O O Hf O O Hf Hf O O Hf Hf O O Hf Hf O Hf Hf O O O O O O P P Zr O O O O P O O Zr O O O O P O O O P O O P", "tags": "000111011101001011000011101100111010001100010100101011000010011110001111122112112121112111222211122221122222211211121122211122222212112112111221111111111111111111111111111", "positions_angstrom": [[0.65, 7.372, 8.623], [7.923, 1.244, 8.852], [8.606, 9.774, 5.839], [2.749, 2.784, 13.258], [5.957, 8.358, 10.075], [7.296, 7.372, 9.981], [7.054, 9.508, 6.282], [7.08, 6.545, 11.4], [8.251, 2.794, 9.176], [6.315, 5.993, 12.749], [3.577, 5.791, 7.214], [5.026, 9.605, 10.6], [9.646, 9.429, 8.147], [1.666, 3.479, 5.287], [8.824, 7.988, 10.102], [0.365, 2.667, 7.385], [0.613, 5.019, 10.251], [2.786, 6.323, 11.081], [6.63, 6.561, 7.017], [2.725, 1.775, 6.909], [2.504, 6.864, 6.615], [7.392, 6.573, 8.462], [3.007, 2.386, 11.672], [2.102, 1.096, 11.252], [7.305, 3.42, 11.782], [6.426, 0.661, 8.589], [5.474, 0.436, 9.805], [10.168, 3.938, 11.071], [10.016, 9.482, 6.579], [9.395, 3.806, 5.514], [9.687, 2.865, 9.938], [8.766, 4.179, 11.894], [5.45, 10.061, 12.11], [0.58, 0.2, 6.396], [7.037, 1.899, 12.345], [1.262, 1.297, 7.398], [8.175, 3.65, 7.827], [7.003, 2.709, 5.588], [7.085, 3.357, 10.166], [4.768, 6.442, 12.815], [0.353, 3.848, 6.238], [1.536, 0.612, 8.827], [5.041, 6.431, 7.306], [4.562, 2.015, 11.61], [3.737, 4.37, 6.468], [3.164, 6.501, 12.645], [5.783, 1.675, 5.897], [3.136, 2.977, 5.903], [8.572, 8.099, 14.911], [4.432, 2.27, 5.17], [3.402, 9.51, 10.298], [7.929, 3.869, 6.241], [2.266, 5.11, 10.12], [1.968, 10.357, 10.209], [6.676, 9.743, 7.855], [6.801, 7.912, 6.112], [5.627, 1.62, 7.532], [6.175, 0.134, 5.455], [6.92, 6.308, 14.267], [0.434, 5.36, 6.855], [0.163, 8.031, 6.162], [10.201, 8.506, 9.366], [0.71, 9.302, 10.392], [6.301, 4.383, 12.593], [2.193, 10.322, 14.047], [0.928, 6.899, 7.068], [2.892, 5.455, 8.645], [7.207, 5.324, 6.13], [5.572, 1.157, 12.552], [1.575, 3.9, 13.523], [2.821, 3.664, 10.655], [0.62, 3.496, 12.279], [9.63, 2.415, 19.404], [1.576, 0.017, 22.817], [10.32, 8.122, 24.827], [1.59, 6.752, 19.454], [6.512, 8.182, 18.519], [3.323, 1.434, 23.3], [10.367, 9.153, 20.934], [10.486, 1.396, 21.015], [6.824, 0.064, 24.772], [0.834, 9.79, 18.763], [10.321, 6.682, 23.304], [6.85, 6.004, 21.156], [5.179, 1.75, 16.705], [8.606, 5.118, 20.679], [5.072, 7.797, 23.013], [3.124, 9.226, 20.743], [1.494, 10.454, 20.76], [7.173, 4.309, 17.315], [5.072, 9.27, 24.402], [8.583, 5.268, 22.818], [3.322, 0.064, 24.773], [8.569, 7.794, 23.016], [3.477, 2.66, 19.667], [3.299, 1.258, 21.228], [8.409, 8.322, 19.328], [6.818, 8.123, 24.83], [5.072, 2.548, 23.01], [6.824, 5.313, 24.772], [5.072, 4.019, 24.401], [1.582, 5.11, 20.614], [6.487, 8.91, 20.678], [10.325, 5.313, 24.777], [3.322, 5.315, 24.775], [3.323, 8.124, 24.828], [8.583, 0.017, 22.818], [1.575, 5.267, 22.818], [10.324, 0.062, 24.775], [10.335, 7.857, 19.321], [10.366, 3.984, 20.514], [8.573, 2.545, 23.015], [3.315, 4.01, 21.109], [4.805, 9.236, 18.846], [2.822, 7.864, 17.452], [1.572, 7.795, 23.017], [7.01, 10.054, 17.777], [3.442, 7.784, 19.368], [3.321, 6.684, 23.302], [6.82, 6.684, 23.304], [1.573, 9.269, 24.403], [5.145, 6.7, 19.157], [6.883, 0.857, 21.242], [2.772, 2.647, 16.305], [5.077, 0.021, 22.817], [10.324, 2.872, 24.825], [8.573, 9.268, 24.402], [6.821, 2.874, 24.826], [1.575, 2.545, 23.013], [1.575, 4.019, 24.402], [8.256, 9.84, 20.878], [3.325, 2.873, 24.827], [5.152, 1.456, 19.375], [5.008, 5.299, 20.657], [6.822, 1.435, 23.302], [10.16, 6.466, 21.04], [9.421, 10.158, 16.877], [8.576, 4.019, 24.402], [5.055, 10.404, 20.63], [3.422, 6.509, 21.121], [6.243, 2.58, 18.035], [10.324, 1.432, 23.301], [5.074, 5.27, 22.816], [5.037, 3.931, 19.149], [1.99, 3.908, 18.91], [2.092, 0.092, 16.681], [0.755, 3.789, 14.877], [8.615, 5.89, 18.678], [8.37, 0.249, 17.695], [1.368, 0.49, 17.9], [1.333, 3.793, 16.777], [8.097, 1.789, 17.551], [7.943, 3.37, 19.857], [1.826, 5.791, 16.49], [8.841, 0.429, 19.261], [2.711, 8.968, 14.433], [0.418, 1.725, 17.791], [2.821, 8.026, 13.17], [3.737, 1.006, 15.475], [9.722, 4.024, 17.556], [2.335, 1.007, 19.034], [3.981, 9.229, 15.225], [2.292, 5.38, 13.433], [8.519, 4.991, 17.396], [1.672, 8.046, 15.278], [8.685, 5.83, 16.088], [6.788, 7.33, 16.64], [1.641, 7.298, 16.665], [0.291, 7.576, 17.317], [5.065, 1.235, 14.056], [7.72, 7.045, 15.428]]}, "structure_after_r2SCAN": {"cell_angstrom": [10.5, 10.5, 30.0], "elements": "O O O O O Si Si O Si Si Si Si O O O O O O Si O O O Si O Si Si O Si Si O O O O O O Si O O O O Si O O O O Si Si Si O O O Si Si Si O O O O O O O Si O O O Si O O Si Si O O Hf O O O Hf Hf O O O O Hf O O Hf O O Hf O Hf O O O Hf O O O O O Hf Hf O O O O O O O Hf O O O O O O O Hf Hf Hf Hf O O O O O Hf O O Hf Hf O O Hf Hf O O Hf Hf O Hf Hf O O O O O O P P Zr O O O O P O O Zr O O O O P O O O P O O P", "tags": "000111011101001011000011101100111010001100010100101011000010011110001111122112112121112111222211122221122222211211121122211122222212112112111221111111111111111111111111111", "positions_angstrom": [[0.65, 7.372, 8.623], [7.923, 1.244, 8.852], [8.606, 9.774, 5.839], [2.789, 2.705, 13.246], [5.972, 8.33, 10.073], [7.313, 7.358, 9.961], [7.054, 9.508, 6.282], [7.1, 6.466, 11.334], [8.267, 2.785, 9.16], [6.352, 5.905, 12.675], [3.577, 5.791, 7.214], [5.025, 9.571, 10.569], [9.646, 9.429, 8.147], [1.666, 3.479, 5.287], [8.833, 7.977, 10.1], [0.365, 2.667, 7.385], [0.638, 4.978, 10.235], [2.8, 6.304, 11.036], [6.63, 6.561, 7.017], [2.725, 1.775, 6.909], [2.504, 6.864, 6.615], [7.392, 6.573, 8.462], [3.068, 2.354, 11.636], [2.176, 1.064, 11.225], [7.373, 3.351, 11.769], [6.426, 0.661, 8.589], [5.47, 0.416, 9.797], [10.209, 3.876, 11.035], [10.016, 9.482, 6.579], [9.395, 3.806, 5.514], [9.713, 2.829, 9.899], [8.835, 4.103, 11.904], [5.446, 10.023, 12.08], [0.58, 0.2, 6.396], [7.112, 1.815, 12.286], [1.262, 1.297, 7.398], [8.175, 3.65, 7.827], [7.003, 2.709, 5.588], [7.124, 3.36, 10.163], [4.803, 6.324, 12.757], [0.353, 3.848, 6.238], [1.536, 0.612, 8.827], [5.041, 6.431, 7.306], [4.631, 2.016, 11.599], [3.737, 4.37, 6.468], [3.209, 6.424, 12.584], [5.783, 1.675, 5.897], [3.136, 2.977, 5.903], [8.697, 7.996, 14.777], [4.432, 2.27, 5.17], [3.409, 9.467, 10.25], [7.929, 3.869, 6.241], [2.285, 5.077, 10.1], [1.985, 10.332, 10.186], [6.676, 9.743, 7.855], [6.801, 7.912, 6.112], [5.627, 1.62, 7.532], [6.175, 0.134, 5.455], [6.975, 6.257, 14.165], [0.434, 5.36, 6.855], [0.163, 8.031, 6.162], [10.205, 8.506, 9.363], [0.718, 9.298, 10.387], [6.363, 4.296, 12.587], [2.243, 10.254, 13.886], [0.928, 6.899, 7.068], [2.892, 5.455, 8.645], [7.207, 5.324, 6.13], [5.635, 1.111, 12.502], [1.605, 3.832, 13.45], [2.88, 3.649, 10.647], [0.696, 3.382, 12.192], [9.613, 2.306, 19.216], [1.569, -0.151, 22.63], [10.313, 7.954, 24.64], [1.586, 6.623, 19.273], [6.511, 8.093, 18.347], [3.316, 1.266, 23.114], [10.368, 9.016, 20.742], [10.444, 1.242, 20.846], [6.818, -0.104, 24.585], [0.804, 9.693, 18.573], [10.314, 6.514, 23.117], [6.842, 5.874, 20.977], [5.087, 1.704, 16.604], [8.602, 4.991, 20.504], [5.065, 7.629, 22.826], [3.1, 9.102, 20.561], [1.484, 10.334, 20.565], [7.168, 4.234, 17.146], [5.066, 9.102, 24.215], [8.577, 5.1, 22.631], [3.316, -0.104, 24.586], [8.562, 7.626, 22.829], [3.475, 2.546, 19.477], [3.288, 1.13, 21.037], [8.417, 8.226, 19.127], [6.812, 7.955, 24.643], [5.065, 2.38, 22.823], [6.817, 5.145, 24.586], [5.066, 3.852, 24.214], [1.574, 4.983, 20.434], [6.502, 8.798, 20.48], [10.318, 5.145, 24.59], [3.316, 5.147, 24.588], [3.316, 7.956, 24.641], [8.577, -0.151, 22.631], [1.568, 5.099, 22.631], [10.318, -0.106, 24.588], [10.327, 7.728, 19.134], [10.355, 3.848, 20.342], [8.566, 2.378, 22.828], [3.314, 3.881, 20.926], [4.794, 9.135, 18.684], [2.799, 7.812, 17.299], [1.565, 7.627, 22.83], [6.994, 9.964, 17.595], [3.437, 7.669, 19.196], [3.314, 6.517, 23.116], [6.813, 6.516, 23.117], [1.566, 9.102, 24.216], [5.144, 6.593, 18.975], [6.892, 0.729, 21.062], [2.733, 2.599, 16.167], [5.07, -0.147, 22.63], [10.318, 2.705, 24.638], [8.566, 9.1, 24.216], [6.814, 2.706, 24.639], [1.568, 2.377, 22.826], [1.568, 3.851, 24.215], [8.277, 9.735, 20.674], [3.318, 2.705, 24.64], [5.173, 1.367, 19.237], [5.004, 5.181, 20.462], [6.815, 1.268, 23.115], [10.163, 6.322, 20.866], [9.4, 10.079, 16.66], [8.569, 3.851, 24.215], [5.053, 10.287, 20.443], [3.413, 6.374, 20.935], [6.231, 2.496, 17.868], [10.317, 1.264, 23.114], [5.067, 5.102, 22.629], [5.015, 3.836, 18.954], [1.971, 3.802, 18.75], [2.06, 0.026, 16.496], [0.712, 3.748, 14.761], [8.635, 5.789, 18.514], [8.35, 0.163, 17.483], [1.339, 0.397, 17.72], [1.31, 3.744, 16.641], [8.076, 1.7, 17.343], [7.922, 3.258, 19.675], [1.845, 5.732, 16.318], [8.831, 0.333, 19.052], [2.767, 8.914, 14.313], [0.394, 1.632, 17.628], [2.911, 7.96, 13.08], [3.688, 0.988, 15.285], [9.707, 3.905, 17.404], [2.318, 0.903, 18.85], [4.007, 9.178, 15.136], [2.335, 5.301, 13.367], [8.522, 4.889, 17.233], [1.68, 8.001, 15.122], [8.74, 5.721, 15.934], [6.879, 7.259, 16.495], [1.638, 7.233, 16.493], [0.279, 7.484, 17.133], [5.149, 1.205, 14.015], [7.814, 6.971, 15.289]]}, "run_times": ["melt and quench of 2 cells with the learned potential PET-MAD, 64 runs (171 atoms): 2,041 to 5,690 s each on 4 vCPUs (AMD EPYC, Intel Xeon).", "r²SCAN relaxation, 128 runs (171 atoms): 149 to 889 s each on 16 vCPUs (AMD EPYC, Intel Xeon).", "HSE06 single point, 4 runs (171 atoms): 454 to 640 s each on 16 vCPUs (AMD EPYC, Intel Xeon)."]}